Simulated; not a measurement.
{"formula": "K3PaTi2Te6", "space_group": "C2/m", "property": "relaxed structure and formation energy", "method": {"name": "r²SCAN+rVV10", "program": "dft", "known_error": "On compounds of Pa to Cm in our tests, with or without rVV10, it missed over 50 measured formation enthalpies by 0.07 to 0.08 eV per atom and 147 volumes by 2.2% on average. Its competing phases and elements may have used any of our builds. Put on one zero, their energies agreed within 0.13 meV per atom in nine of ten, but about one magnetic run in fifty ended in another state."}, "notes": ["DFT took every step of the relaxation. No distortion of lower symmetry was looked for, except any that an order of spins or orbitals brings, so the crystal may be unstable against one.", "The values with spin–orbit coupling rest on a further run, with no atom moved and the spins started along c. All the others leave it out. With Pa to Cm we haven't tested the coupling's effect on the formation energy against measurement, and it can differ much between functionals and between programs.", "The hull is built from a list of measured and predicted phases of these elements, in the same method. Most of those were relaxed by a learned potential and then loosely by DFT, which in a few left the potential's cell as it was.", "In our tests the cohesive energies of 22 transition metals missed by 0.4 eV per atom on average, and a compound carries its elements' errors in proportion.", "In our tests the cohesive energies of Th to Cm missed by up to 1 eV per atom.", "A label such as K1 counts that element's sites, in the structure's order.", "Our list of phases has no other structure of this formula, so none was compared.", "Few compounds of Pa have been made, so a missing competing phase is likelier than usual.", "A partly filled 5f shell has several states in r²SCAN, and a calculation can end in one that is up to 0.1 eV per atom above the lowest, with another gap and another ranking of the magnetic orders. In our tests, r²SCAN's volumes for metals with moments on uranium, plutonium or americium ran from 6% too small to 15% too large.", "Protactinium has no stable isotope, so this crystal is radioactive.", "Its two gaps alone don't show whether spin–orbit coupling has inverted the bands.", "r²SCAN+rVV10 can give a metal moments that are too large, or that the real one lacks, and can choose the wrong order."], "caution": "Some of these results are doubtful; see the notes after them.", "structure": {"cell": {"a": 7.39, "b": 12.805, "c": 8.499, "beta": 107.06}, "sites": [["K", "2a", 0, 0, 0], ["K", "4g", 0, 0.336, 0], ["Pa", "2d", 0, 0.5, 0.5], ["Ti", "4h", 0, 0.1591, 0.5], ["Te", "4i", 0.2207, 0, 0.7059], ["Te", "8j", 0.2399, 0.3245, 0.6991]], "relaxed_in": "r²SCAN+rVV10", "before_relaxation": {"source": "a calculated one from the Alexandria database", "space_group": "C2/m", "cell": {"a": 7.36, "b": 12.731, "c": 8.671, "beta": 106.48}, "sites": [["K", "2a", 0, 0, 0], ["K", "4g", 0, 0.3376, 0], ["Pa", "2d", 0, 0.5, 0.5], ["Ti", "4h", 0, 0.1653, 0.5], ["Te", "4i", 0.2168, 0, 0.6995], ["Te", "8j", 0.2413, 0.3248, 0.6989]]}}, "values": {"formation_energy_eV_per_atom": -1.099, "energy_above_hull_meV_per_atom": 28, "cohesive_energy_eV_per_atom": 3.97, "band_gap_eV": 0.0, "states_at_fermi_level_per_eV_per_atom": 0.22, "unenhanced_sommerfeld_coefficient_mJ_per_K2_per_mol_of_atoms": 0.53, "density_g_per_cm3": 5.22, "volume_Å3_per_atom": 32.04, "magnetic_order": "ferromagnetic", "kind_of_order_is_decided_in_this_method": false, "net_moment_μB_per_formula_unit": 4.0, "formation_energy_with_spin_orbit_eV_per_atom": -1.098, "band_gap_with_spin_orbit_eV": 0.08, "dimensions_of_bonding": 3, "is_polar": false, "nearest_neighbours_Å": {"Ti–Te": 2.86, "Pa–Te": 3.05, "K–Te": 3.36}, "neighbours": {"K1": "6 Te (2 at 3.36 and 4 at 3.52 Å) [KTe₆ octahedron, angles 75 to 105°]", "K2": "6 Te (2 at 3.40, 2 at 3.45 and 2 at 3.52 Å) [KTe₆ octahedron, angles 74 to 106°]", "Pa": "6 Te (4 at 3.05 and 2 at 3.07 Å) [PaTe₆ octahedron, angles 85 to 95°]", "Ti": "6 Te (2 at 2.86, 2 at 2.92 and 2 at 2.95 Å) [TiTe₆ octahedron, angles 84 to 93°]", "Te1": "2 Ti at 2.86 Å, 1 Pa at 3.07 Å and 3 K (1 at 3.36 and 2 at 3.45 Å)", "Te2": "2 Ti at 2.92 and 2.95 Å, 1 Pa at 3.05 Å and 3 K (1 at 3.40 and 2 at 3.52 Å)"}, "lowest_mixture_of_other_formulas": [{"formula": "K2PaTe3", "space_group": "C2/m", "share_of_atoms": 0.5, "formation_energy_eV_per_atom": -1.274, "structure_is_by_analogy": true}, {"formula": "KTi6Te8", "space_group": "P-3", "share_of_atoms": 0.312, "formation_energy_eV_per_atom": -0.923, "structure_is_from": "OQMD"}, {"formula": "K4TiTe4", "space_group": "P4_2/nmc", "share_of_atoms": 0.141, "formation_energy_eV_per_atom": -1.169, "structure_is_by_analogy": true}, {"formula": "Ti5Te4", "space_group": "I4/m", "share_of_atoms": 0.047, "formation_energy_eV_per_atom": -0.797, "structure_is_from": "the Materials Project"}], "energy_above_that_mixture_meV_per_atom": 28}, "notes_on_the_results": {"notes": ["The states at the Fermi level are averaged over about 0.1 eV. Its bands overlap so little that this average may be what gives it most of them, so they and the Sommerfeld coefficient are only rough.", "Another state ties with parallel spins, which are shown by convention.", "Through its 6 Te, Pa shares edges with 6 Ti. Through its 6 Te, Ti shares edges with 3 Pa and 3 Ti. That count leaves out K.", "The formation energy is relative to bcc K, tetragonal Pa, ω-Ti (lower in r²SCAN+rVV10 than its usual form) and trigonal Te.", "The moments on protactinium are the spins alone, without the orbital moment, which opposes the spin and is usually as large or larger. The real moments on protactinium, and their order, may be quite different, and in many such metals they vanish.", "The magnetic order is undecided, since the lowest states are too close to rank with confidence.", "Any gap is under 0.05 eV, as the valence and conduction bands touch or nearly do. DFT can miss strong correlation in the 5f bands of protactinium, so the real states at the Fermi level may be quite different."]}, "run_times": {"relaxation_and_ground_state": ["The learned potential PET-MAD, first guess at the structure, which DFT may not use (12 atoms): 10 s on 4 vCPUs (AMD EPYC).", "r²SCAN+rVV10 single point, 2 runs (12 atoms, spin-polarised): 51 s (30 k-points) and 74 s (3×3×3 k-mesh) on 4 vCPUs (Intel Xeon).", "r²SCAN+rVV10 single point, 32 runs: from 8 s (12 atoms, 100 k-points, spin-polarised, light settings) to 3.5 min (24 atoms, 144 k-points, spin-polarised) on 16 vCPUs, summing to 26 min.", "r²SCAN+rVV10 relaxation, 4 runs (spin-polarised): from 39 s (12 atoms, 45 k-points, 5 steps) to 4.7 min (24 atoms, 32 k-points, 6 steps) on 16 vCPUs (Intel Xeon), summing to 7.0 min.", "r²SCAN+rVV10 single point, 7 runs (spin-polarised, light settings): from 1.7 min to 7.9 min (both of those: 24 atoms, 48 k-points) on 16 vCPUs (Intel Xeon), summing to 26 min.", "r²SCAN+rVV10 single point (24 atoms, 60 k-points, spin-polarised): 11 min on 32 vCPUs (Intel Xeon).", "r²SCAN+rVV10 relaxation (24 atoms, 32 k-points, spin-polarised, 7 steps): 49 min on 32 vCPUs (Intel Xeon).", "r²SCAN+rVV10 single point with band energies, 3 runs (12 atoms, 288 k-points, spin-polarised): from 48 s (bands at 15 k-points) to 2.0 min (bands at 197 k-points) on 16 vCPUs (Intel Xeon), summing to 3.7 min.", "r²SCAN+rVV10 single point with density of states (12 atoms, 48 k-points, 384-point k-mesh for the density of states, spin-polarised): 74 s on 16 vCPUs (Intel Xeon).", "r²SCAN+rVV10+SOC single point with density of states (12 atoms, 48 k-points, 384-point k-mesh for the density of states): 4.3 min on 16 vCPUs (AMD EPYC).", "r²SCAN+rVV10+SOC single point with band energies, 2 runs (12 atoms, 48 k-points): 64 s (bands at 17 k-points) and 80 s (with a search for the band edges over many further k-points) on 16 vCPUs (Intel Xeon).", "Together these used 51 vCPU-hours."]}}